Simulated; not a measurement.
{"material": "amorphous SiO₂/largely crystalline HfO₂ with an oxide layer of 50% Lu and 50% Ti", "family": "dipole layers between amorphous silica and largely crystalline hafnia", "design": {"dopant": "Lu", "codopant": "Ti", "share": 50}, "added_cations_1e14_per_cm2": {"Lu": 3.63, "Ti": 3.63}, "method": "Learned potentials made this structure. NEP89 quenched the two films, and PET-MAD relaxed them, and then, with every mass set to 25 u, melted the middle of the stack at 5000 K, held it at 3200 K for 4.5 ps, cooled it to 1400 K in 9 ps and then to 100 K, and relaxed it. r²SCAN at 500 eV (PAW, Γ point, dipole correction) then relaxed it for up to 12 steps, towards 0.12 eV/Å. Atoms tagged 0 stayed where the potentials put them, and those tagged 2 moved as one body. The undoped stacks' and crystalline oxides' values were calculated beforehand in the DFT code, with the same PAW files. A threshold shift is the vacuum step of a blank, which is the same stack with a layer of HfO₂, less this stack's.", "check_against_measurements": "This method missed its check: for six elements, differences between mean shifts were 0.32 V off, where 0.25 was allowed and predicting no change gives 0.44. That supports a large change's direction, and not its size. The other quantities are unchecked. No measured shift was compared for Lu. Measured with Ti alone, in other stacks: about +0.25 V for 1 nm of its oxide (Maeng et al., Applied Physics Letters 96, 082905, 2010).", "limits": "There is no silicon channel, gate metal or fixed charge, and the layer was put at the interface by hand. The potentials have no explicit long-range electrostatics. PET-MAD's energies favour large dipoles more than r²SCAN's do, so it probably exaggerates differences between layers. The slab's free faces can set its gap. The melt's height is fixed by an assumed volume for each oxide, which the added thickness mostly repeats.", "note": "This is one small glass. Its step scatters from glass to glass by 0.6 to 1.2 V, depending on the layer, so only the mean of many is a prediction. A state's shares are as the DFT code divides it among the atoms, and another division would give other shares.", "zero_of_the_shifts": "The blank only adds HfO₂ to HfO₂, which should shift nothing, yet its vacuum step lies 0.26 ± 0.05 V from that of the stack with no layer, for an unknown cause. So the zero of these shifts is unsure by about that much, and those from the blank were mostly more negative than the measured ones. This layer's mean shift is negative from the blank and positive from the stack with no layer, so the calculation doesn't show which way it moves a threshold.", "threshold_shift_of_all_cells_V": {"mean": -0.128, "standard_error": 0.069, "cells": 127, "mean_from_the_stack_with_no_layer": 0.135}, "r2SCAN": {"vacuum_step_hafnia_less_silica_eV": -0.418, "slab_gap_eV": 2.63, "highest_filled_state_shares": {"O": 0.96, "Si": 0.0, "Hf": 0.04, "Lu": 0.0, "Ti": 0.0}, "lowest_empty_state_shares": {"O": 0.21, "Si": 0.0, "Hf": 0.02, "Lu": 0.01, "Ti": 0.75}, "threshold_shift_V": -1.205, "largest_force_left_eV_per_angstrom": 0.094, "dopants": {"Lu": {"effective_coordination_number": 4.9, "oxygen_bond_angstrom": 2.166, "share_of_its_oxygens_on_Si": 0.47, "share_of_its_oxygens_on_Hf": 0.42}, "Ti": {"effective_coordination_number": 4.3, "oxygen_bond_angstrom": 1.884, "share_of_its_oxygens_on_Si": 0.33, "share_of_its_oxygens_on_Hf": 0.56}}, "Si_O_Si_bridges": 41, "oxygens_on_one_Si": 14, "O_O_bonds": 0}, "structure_from_the_learned_potentials": {"cell_angstrom": [10.5, 10.5, 29.0], "elements": "O Si O Si O O O Si Si Si Si O O O O O O O Si O O O O O O O O Si Si O O O Si Si Si Si O O O O O Si O Si Si O O Si O O O Si Si Si O O Si O O O O O O O O O O Si Si O O Si O O O O Hf O Hf O Hf O O O O O O O Hf O O O O Hf O Hf Hf Hf Hf Hf O O O O O O O O Hf Hf O O O O O O O O Hf Hf O O Hf O Hf O O Hf O Hf O Hf O O Hf O Hf O Hf Hf O Hf O O O Lu O O Ti Ti Lu Lu O O O Ti O O Lu O O Ti O O O O", "tags": "1110001101110111100011001101110100101100111100011110000000010000010000011221121111111212211212212211222212111121112221121222222221121121221211221111111111111111111111", "positions_angstrom": [[8.034, 4.198, 11.937], [2.956, 3.068, 11.273], [7.481, 2.668, 10.106], [8.991, 2.382, 6.399], [5.299, 9.043, 7.299], [9.316, 6.219, 5.313], [10.126, 2.726, 10.763], [7.45, 7.104, 15.923], [4.609, 7.704, 7.882], [8.962, 7.521, 13.573], [4.917, 6.71, 12.971], [8.95, 6.646, 12.199], [9.418, 9.768, 7.661], [1.761, 9.815, 9.786], [7.177, 5.896, 10.149], [2.149, 7.136, 9.907], [4.191, 5.454, 9.431], [3.86, 3.095, 8.187], [1.38, 1.75, 6.758], [6.755, 5.609, 5.306], [1.627, 8.404, 12.056], [4.613, 7.882, 9.502], [10.026, 8.776, 5.312], [5.055, 3.831, 6.047], [3.877, 6.429, 11.785], [8.469, 0.362, 10.149], [8.08, 2.36, 7.753], [3.687, 6.759, 10.236], [7.632, 5.784, 11.7], [6.372, 6.065, 12.638], [10.437, 7.407, 7.511], [6.737, 5.795, 16.594], [5.292, 5.45, 5.979], [2.692, 6.386, 6.33], [2.507, 0.666, 9.413], [8.342, 5.941, 8.939], [6.164, 7.842, 15.279], [9.343, 4.892, 9.713], [0.071, 2.704, 6.672], [8.96, 0.892, 5.695], [2.497, 1.537, 10.82], [1.514, 3.985, 14.048], [2.336, 3.968, 10.057], [1.333, 8.427, 10.501], [9.948, 10.167, 6.163], [8.339, 5.241, 7.498], [8.464, 3.611, 5.48], [7.722, 1.365, 9.072], [10.268, 8.091, 14.465], [10.234, 10.257, 12.33], [4.483, 3.038, 11.735], [4.161, 2.634, 6.665], [5.199, 0.071, 7.813], [8.218, 5.172, 5.879], [0.951, 0.298, 6.16], [2.693, 2.35, 5.993], [10.4, 7.28, 5.88], [2.547, 5.174, 7.424], [3.906, 0.121, 8.792], [10.29, 8.351, 9.964], [8.208, 7.57, 8.78], [5.4, 6.366, 7.346], [3.919, 6.022, 5.296], [6.625, 0.3, 8.521], [1.715, 1.569, 8.322], [1.94, 3.524, 12.524], [4.995, 1.237, 6.687], [9.597, 8.398, 8.511], [3.162, 4.442, 8.751], [3.12, 7.67, 7.224], [1.366, 6.71, 5.479], [8.829, 3.583, 10.572], [2.704, 6.888, 19.494], [1.686, 9.809, 23.7], [1.686, 6.311, 23.704], [2.452, 0.946, 13.565], [0.032, 4.608, 19.228], [1.684, 2.808, 23.7], [6.386, 1.134, 16.019], [8.303, 2.47, 15.9], [9.675, 0.992, 19.557], [4.643, 7.894, 17.466], [8.746, 4.298, 18.677], [5.481, 2.292, 14.545], [3.047, 1.071, 16.321], [4.091, 4.561, 21.69], [5.275, 6.267, 19.947], [9.34, 4.566, 21.689], [2.836, 8.06, 23.275], [0.201, 9.797, 19.979], [5.346, 9.766, 20.044], [9.344, 8.059, 21.691], [1.081, 5.478, 14.396], [2.833, 1.059, 23.273], [6.611, 1.062, 21.887], [4.739, 6.316, 16.242], [0.25, 9.809, 22.17], [5.501, 6.31, 22.175], [3.63, 9.644, 16.791], [4.326, 8.044, 19.523], [9.337, 1.065, 21.688], [1.366, 4.561, 21.886], [9.377, 9.813, 23.638], [9.375, 2.813, 23.64], [6.459, 0.235, 12.608], [9.378, 6.311, 23.646], [6.193, 2.373, 17.585], [0.603, 5.461, 17.339], [9.428, 9.567, 16.324], [4.141, 4.609, 19.592], [6.615, 4.562, 21.884], [8.326, 7.975, 16.908], [4.902, 10.361, 14.972], [0.388, 8.287, 17.34], [4.087, 1.06, 21.69], [6.938, 6.31, 23.703], [4.128, 9.812, 23.648], [0.235, 2.971, 14.302], [1.048, 6.932, 15.876], [8.082, 1.061, 23.272], [7.749, 0.966, 19.379], [4.128, 6.308, 23.643], [8.087, 8.06, 23.274], [1.37, 8.06, 21.884], [2.833, 4.558, 23.274], [6.934, 2.813, 23.701], [6.618, 8.059, 21.886], [5.497, 2.812, 22.174], [6.936, 9.809, 23.701], [5.848, 1.089, 19.252], [2.786, 9.318, 18.592], [5.498, 9.81, 22.175], [2.264, 4.085, 19.032], [4.385, 4.65, 17.52], [0.248, 2.811, 22.171], [10.496, 0.326, 15.085], [8.085, 4.561, 23.274], [1.362, 1.06, 21.883], [1.104, 8.1, 19.236], [0.25, 6.312, 22.174], [0.148, 6.442, 19.99], [2.258, 4.23, 17.044], [4.093, 8.066, 21.693], [4.124, 2.81, 23.642], [0.678, 2.889, 16.994], [6.388, 2.438, 12.519], [8.365, 6.513, 14.71], [2.356, 8.582, 15.486], [6.169, 9.404, 13.891], [10.099, 1.99, 15.904], [7.475, 3.924, 17.22], [1.382, 9.543, 13.721], [2.737, 3.461, 15.048], [2.751, 6.101, 16.373], [4.418, 6.012, 14.313], [3.585, 1.649, 14.735], [7.665, 10.223, 15.473], [9.695, 0.622, 17.509], [0.29, 1.8, 12.442], [0.101, 2.69, 20.005], [5.056, 8.333, 12.984], [8.456, 10.498, 11.994], [8.022, 8.81, 13.206], [5.358, 0.081, 17.506], [5.188, 2.916, 19.98], [8.537, 1.644, 12.679]]}, "structure_after_r2SCAN": {"cell_angstrom": [10.5, 10.5, 29.0], "elements": "O Si O Si O O O Si Si Si Si O O O O O O O Si O O O O O O O O Si Si O O O Si Si Si Si O O O O O Si O Si Si O O Si O O O Si Si Si O O Si O O O O O O O O O O Si Si O O Si O O O O Hf O Hf O Hf O O O O O O O Hf O O O O Hf O Hf Hf Hf Hf Hf O O O O O O O O Hf Hf O O O O O O O O Hf Hf O O Hf O Hf O O Hf O Hf O Hf O O Hf O Hf O Hf Hf O Hf O O O Lu O O Ti Ti Lu Lu O O O Ti O O Lu O O Ti O O O O", "tags": "1110001101110111100011001101110100101100111100011110000000010000010000011221121111111212211212212211222212111121112221121222222221121121221211221111111111111111111111", "positions_angstrom": [[8.005, 4.235, 11.919], [2.881, 3.099, 11.246], [7.443, 2.701, 10.085], [8.991, 2.382, 6.399], [5.299, 9.043, 7.299], [9.316, 6.219, 5.313], [10.083, 2.732, 10.742], [7.334, 7.258, 15.896], [4.609, 7.704, 7.882], [8.858, 7.605, 13.532], [4.872, 6.771, 12.94], [8.869, 6.708, 12.172], [9.418, 9.768, 7.661], [1.746, 9.817, 9.748], [7.143, 5.883, 10.11], [2.128, 7.144, 9.894], [4.188, 5.444, 9.442], [3.86, 3.095, 8.187], [1.38, 1.75, 6.758], [6.755, 5.609, 5.306], [1.616, 8.457, 12.039], [4.601, 7.874, 9.5], [10.026, 8.776, 5.312], [5.055, 3.831, 6.047], [3.826, 6.437, 11.775], [8.458, 0.394, 10.138], [8.08, 2.36, 7.753], [3.662, 6.758, 10.225], [7.578, 5.816, 11.672], [6.31, 6.09, 12.597], [10.437, 7.407, 7.511], [6.607, 5.982, 16.599], [5.292, 5.45, 5.979], [2.692, 6.386, 6.33], [2.505, 0.668, 9.41], [8.342, 5.941, 8.939], [6.06, 8.001, 15.235], [9.346, 4.919, 9.725], [0.071, 2.704, 6.672], [8.96, 0.892, 5.695], [2.492, 1.553, 10.798], [1.409, 4.118, 13.972], [2.278, 3.984, 10.014], [1.325, 8.442, 10.485], [9.948, 10.167, 6.163], [8.339, 5.241, 7.498], [8.464, 3.611, 5.48], [7.703, 1.385, 9.071], [10.162, 8.197, 14.39], [10.155, 10.303, 12.308], [4.406, 3.102, 11.715], [4.161, 2.634, 6.665], [5.199, 0.071, 7.813], [8.218, 5.172, 5.879], [0.951, 0.298, 6.16], [2.693, 2.35, 5.993], [10.4, 7.28, 5.88], [2.547, 5.174, 7.424], [3.906, 0.121, 8.792], [10.281, 8.354, 9.962], [8.208, 7.57, 8.78], [5.4, 6.366, 7.346], [3.919, 6.022, 5.296], [6.625, 0.3, 8.521], [1.715, 1.569, 8.322], [1.848, 3.599, 12.466], [4.995, 1.237, 6.687], [9.597, 8.398, 8.511], [3.162, 4.442, 8.751], [3.12, 7.67, 7.224], [1.366, 6.71, 5.479], [8.798, 3.607, 10.562], [2.55, 7.108, 19.415], [1.483, 10.068, 23.605], [1.484, 6.57, 23.609], [2.312, 1.059, 13.516], [-0.107, 4.839, 19.157], [1.481, 3.067, 23.605], [6.259, 1.262, 15.957], [8.174, 2.61, 15.833], [9.504, 1.24, 19.48], [4.495, 8.092, 17.391], [8.632, 4.445, 18.572], [5.385, 2.414, 14.467], [2.956, 1.266, 16.243], [3.888, 4.82, 21.595], [5.112, 6.507, 19.865], [9.138, 4.825, 21.594], [2.634, 8.318, 23.18], [0.023, 10.047, 19.888], [5.168, 10.011, 19.958], [9.141, 8.318, 21.596], [0.985, 5.62, 14.302], [2.63, 1.318, 23.178], [6.409, 1.32, 21.792], [4.61, 6.483, 16.218], [0.048, 10.068, 22.076], [5.299, 6.569, 22.08], [3.491, 9.827, 16.731], [4.175, 8.276, 19.451], [9.135, 1.324, 21.593], [1.163, 4.82, 21.791], [9.174, 10.072, 23.544], [9.172, 3.072, 23.545], [6.374, 0.33, 12.557], [9.176, 6.57, 23.551], [6.007, 2.548, 17.479], [0.446, 5.601, 17.23], [9.324, 9.722, 16.267], [3.966, 4.856, 19.519], [6.413, 4.821, 21.789], [8.221, 8.142, 16.856], [4.783, 10.488, 14.891], [0.275, 8.457, 17.268], [3.884, 1.319, 21.595], [6.735, 6.569, 23.608], [3.925, 10.07, 23.553], [0.12, 3.125, 14.244], [0.92, 7.059, 15.824], [7.88, 1.32, 23.177], [7.581, 1.206, 19.258], [3.925, 6.567, 23.548], [7.884, 8.319, 23.179], [1.168, 8.319, 21.789], [2.631, 4.817, 23.179], [6.732, 3.072, 23.606], [6.415, 8.318, 21.791], [5.295, 3.071, 22.079], [6.734, 10.068, 23.606], [5.677, 1.324, 19.174], [2.638, 9.541, 18.52], [5.296, 10.068, 22.08], [2.093, 4.307, 18.951], [4.248, 4.82, 17.457], [0.045, 3.07, 22.076], [10.396, 0.469, 15.013], [7.882, 4.82, 23.179], [1.159, 1.319, 21.788], [0.944, 8.336, 19.19], [0.047, 6.57, 22.079], [-0.03, 6.688, 19.888], [2.132, 4.375, 16.967], [3.89, 8.325, 21.598], [3.922, 3.069, 23.548], [0.583, 3.009, 16.916], [6.323, 2.506, 12.476], [8.24, 6.631, 14.687], [2.258, 8.727, 15.437], [6.063, 9.508, 13.854], [9.973, 2.129, 15.849], [7.33, 4.076, 17.142], [1.309, 9.627, 13.68], [2.629, 3.603, 14.969], [2.623, 6.248, 16.306], [4.374, 6.105, 14.297], [3.477, 1.796, 14.648], [7.545, 10.358, 15.389], [9.549, 0.789, 17.426], [0.196, 1.855, 12.478], [-0.057, 2.925, 19.922], [5.01, 8.392, 12.911], [8.383, 10.552, 11.983], [7.917, 8.884, 13.152], [5.228, 0.239, 17.435], [5.018, 3.167, 19.886], [8.471, 1.699, 12.677]]}, "run_times": ["melt and quench of 2 cells with the learned potential PET-MAD, 64 runs (166 atoms): 2,174 to 5,168 s each on 4 vCPUs (AMD EPYC, Intel Xeon).", "r²SCAN relaxation, 128 runs (166 atoms): 127 to 1,199 s each on 16 vCPUs (AMD EPYC, Intel Xeon).", "HSE06 single point, 3 runs (166 atoms): 508 to 997 s each on 16 vCPUs (AMD EPYC, Intel Xeon)."]}